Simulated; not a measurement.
{"formula": "C10H8CdN2O4S", "space_group": "P-42_1m", "property": "Bader charges", "method": {"name": "r²SCAN+rVV10, with Bader's analysis of the density", "program": "our DFT code", "known_error": "In our tests on over 100 crystals, our DFT code's and VASP's mean charges of an element differed by 0.01 e in the median, and by about 0.3 e at most, in perchlorates, where our DFT code's match a calculation with all the electrons."}, "notes": ["Sites are numbered by element in the order of the structure's list, and are given only where an element's atoms differ by 0.05 e or more.", "A Bader charge is not an oxidation state: in a salt it's usually smaller, and in an alloy it also counts how the atoms share the space.", "Our own script averages the atoms' charges, and gives any maximum of the density on a bond between two like atoms of a non-metal or metalloid to those atoms.", "The remaining notes are on the crystal's structure and ground state.", "The gap in r²SCAN+rVV10 is typically 20 to 30% too narrow, by our tests."], "structure": {"cell": {"a": 6.857, "c": 11.794}, "sites": [["N", "2c", 0, 0.5, 0.155], ["N", "2c", 0, 0.5, 0.7564], ["H", "4e", 0.2127, 0.7127, 0.164], ["H", "4e", 0.2115, 0.7115, 0.7493], ["H", "4e", 0.2228, 0.7228, 0.3711], ["H", "4e", 0.2224, 0.7224, 0.5397], ["Cd", "2c", 0, 0.5, 0.9592], ["C", "2c", 0, 0.5, 0.3929], ["C", "2c", 0, 0.5, 0.5185], ["C", "4e", 0.1186, 0.6186, 0.2132], ["C", "4e", 0.1183, 0.6183, 0.6985], ["C", "4e", 0.1227, 0.6227, 0.3305], ["C", "4e", 0.1228, 0.6228, 0.5809], ["O", "8f", 0.0166, 0.8268, 0.9256], ["S", "2a", 0, 0, 0]], "relaxed_in": "r²SCAN+rVV10", "starting_structure": "a measured one from the Crystallography Open Database"}, "values": {"mean_charges_e": {"N": -1.31, "H": 0.1, "Cd": 1.41, "C": 0.2, "O": -1.42, "S": 4.08}, "charges_of_unlike_sites_e": {"H1": 0.16, "H2": 0.13, "H3": 0.06, "H4": 0.06, "C1": -0.03, "C2": -0.04, "C3": 0.55, "C4": 0.56, "C5": -0.03, "C6": -0.05}, "mean_basin_volumes_Å3": {"N": 13.5, "H": 5.7, "Cd": 14.7, "C": 10.8, "O": 15.8, "S": 3.5}}, "ground_state": {"method": "r²SCAN+rVV10", "program": "our DFT code", "energy_above_hull_meV_per_atom": 237, "magnetic_order": "none"}, "notes_on_the_results": {"notes": ["The basins leave out 6% of the cell, where the density is under 0.001 electrons per bohr³."]}, "run_times": {"this_property": ["Our DFT code, r²SCAN+rVV10 single point with Bader charges (52 atoms, 64 k-points): 43 s on 16 vCPUs (AMD EPYC)."]}}